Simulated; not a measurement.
{"formula": "MgPd4Ga2", "space_group": "Cc", "property": "plasma frequency and Fermi velocity", "method": {"name": "r²SCAN", "program": "The DFT code and BoltzTraP2 26.3.1", "known_error": "In our tests on 28 metals, its plasma frequencies missed the measured ones by 13% in the median and were mostly too high, most of all in the magnets Fe and FeSn, at 1.7 and 2.6 times the measured."}, "notes": ["BoltzTraP2 interpolated the bands from 2050 irreducible k-points. The sums over the Fermi surface are at 300 K, without spin–orbit coupling. The plasma frequency is Drude's, unscreened. All electrons are taken to have one mean free path λ, which isn't calculated. Correlations that make electrons heavier are left out."], "values": {"plasma_frequency_eV": 4.38, "rms_fermi_velocity_1e5_m_per_s": 6.27, "resistivity_times_mean_free_path_1e-16_ohm_m2": 17.4, "lowest_plasma_frequency_eV": 3.65, "highest_plasma_frequency_eV": 4.78, "resistivity_times_mean_free_path_along_best_axis_1e-16_ohm_m2": 15.2, "resistivity_times_mean_free_path_along_worst_axis_1e-16_ohm_m2": 22.3}, "structure": {"cell": {"a": 7.393, "b": 11.712, "c": 5.593, "beta": 117.84}, "sites": [["Mg", "4a", 0, 0.1161, 0], ["Pd", "4a", 0.042, 0.3124, 0.261], ["Pd", "4a", 0.1211, 0.1133, 0.5932], ["Pd", "4a", 0.2275, 0.4758, 0.044], ["Pd", "4a", 0.3895, 0.1898, 0.1821], ["Ga", "4a", 0.2601, 0.3169, 0.7652], ["Ga", "4a", 0.3725, 0.0131, 0.4751]], "relaxed_in": "r²SCAN", "starting_structure": "a calculated one from the Alexandria database"}, "ground_state": {"method": "r²SCAN", "program": "dft", "energy_above_hull_meV_per_atom": 76, "magnetic_order": "none"}, "notes_on_the_results": {"notes": ["The plasma frequency is 4.78 eV at 7° from the normal to the bc plane, 4.62 along b and 3.65 at 7° from c, with a root mean square of 4.38. On their own k-mesh, these sums have 0.29 states per eV and atom at the Fermi level.", "The resistivity times λ is 15.2 × 10⁻¹⁶ Ω m² at 8° from the normal to the bc plane, 16.0 along b and 22.3 at 8° from c, with a harmonic mean of 17.4."]}, "run_times": {"this_property": ["r²SCAN single point with band energies, 9 runs (14 atoms, 216 k-points): from 46 s (bands at 276 k-points) to 2.3 min (bands at 683 k-points) on 16 vCPUs (Intel Xeon), summing to 15 min.", "BoltzTraP2, band interpolation and Boltzmann transport, 4 runs (14 atoms, 6 bands): from 6 s (777 irreducible k-points) to 26 s (2,050 irreducible k-points) on 4 vCPUs (AMD EPYC), summing to 50 s.", "Together these used 4.0 vCPU-hours."]}}